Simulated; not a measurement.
{"formula": "TlGaI4", "space_group": "P2_1/c", "property": "lattice thermal conductivity", "of": {"temperature_K": 600}, "method": {"name": "the phonons' Boltzmann equation with three-phonon, four-phonon and isotope scattering, and wave-like tunnelling between branches, on forces from r²SCAN+rVV10", "program": "The DFT code, phono3py 4.13 and FourPhonon 1.3, with our own scripts for the force constants", "known_error": "In our tests near 300 K, some in PBEsol, crystals that were too anharmonic for this method or had imaginary modes came out at 0.3 to 4 times the measured value."}, "notes": ["The crystal is taken as perfectly ordered, and any mixing of its elements on one kind of site, as in a solid solution, would usually lower the conductivity, and greatly if their masses differ widely.", "An element's sites are numbered in the order in which the structure lists them.", "Wavevectors q are in the reciprocal axes of the conventional cell.", "The vibrations are calculated without spin–orbit coupling, which can shift them with such heavy atoms.", "The remaining notes are on the crystal's structure and ground state.", "Without spin–orbit coupling, the gap in r²SCAN+rVV10 of a halide of Tl or Pb is typically about 10% too narrow.", "With spin–orbit coupling a gap in r²SCAN+rVV10 is usually too narrow, so it needn't be nearer the real one than the gap without."], "caution": "Some of these results are doubtful; see the notes after them.", "values": {"conductivity_W_per_m_K": null}, "structure": {"cell": {"a": 7.943, "b": 7.779, "c": 15.937, "beta": 96.55}, "sites": [["Tl", "4e", 0.2416, 0.009, 0.1402], ["Ga", "4e", 0.2575, 0.14, 0.8608], ["I", "4e", 0.0786, 0.2311, 0.4696], ["I", "4e", 0.073, 0.1023, 0.7189], ["I", "4e", 0.3621, 0.657, 0.4131], ["I", "4e", 0.4953, 0.1462, 0.3389]], "relaxed_in": "r²SCAN+rVV10", "starting_structure": "a calculated one from the Materials Project"}, "ground_state": {"method": "r²SCAN+rVV10", "program": "dft", "energy_above_hull_meV_per_atom": 0, "magnetic_order": "none"}, "notes_on_the_results": {"notes": ["The conductivity isn't settled, since in displacements as large as thermal motion's at 600 K the cubic forces are 32.0% of the harmonic ones, and we trust force constants of the lattice at rest only up to 30%. The fitted force constants give no imaginary phonon.", "Its phonons' widths are on average 25.6% of their frequencies, counting none as over 100%, where we trust this perturbation theory only up to 8%. Without four-phonon scattering, whose calculated rates are unsure once they are so high, the mean width would be 13.7%. The solution itself came to 0.13 W/(m K), as a mean over directions. That and the figures below may be far off, and count as no values. In our tests, crystals that were too anharmonic mostly came out at 0.4 to 0.9 times their measured conductivities, but CuI at 4 times. The force constants were fitted to the forces in 70 randomly displaced supercells, with Born charges found by perturbation theory with r²SCAN.", "By direction, the solution came to 0.13 W/(m K) along a, 0.12 along b and 0.13 along c, and its principal values are 0.12, 0.12 and 0.14. The lowest lies along b.", "The heat capacity is 1.01 MJ/(m³ K). In displacements as large as classical thermal motion's, the cubic forces are 32% of the harmonic ones. The strongest bonds set that figure, which says little of a loosely held atom. Over all the modes, most of which carry little heat, the phonons' widths are on average 25.6% of their frequencies, and would be 13.7% without four-phonon scattering. Four-phonon collisions make 36% of the scattering of those that carry the heat.", "Half of the heat is carried by phonons below 12 cm⁻¹, and nine tenths below 41, in a spectrum that reaches 231 and whose widest gap runs from 142 to 213. Half is carried by free paths of over 1.9 nm, in modes that hold 0.52% of the heat capacity. Half is carried by phonons that are faster than 0.84 km/s, and half by those that live longer than 2.4 ps. These medians follow whichever modes still carry the heat, so more scattering can raise them.", "By frequency, in steps of 10 cm⁻¹ from zero, the shares of the heat are 40, 34, 11, 4, 3, 1, 1 and 1%, with 4% above 80. By branch, counted from the lowest at each wavevector, the first 6 carry 20, 24, 18, 3, 8 and 2%, and the other 66 together 23%.", "These are the 8 modes with the largest shares of the heat on this mesh of 189 wavevectors, each with its number of equivalent wavevectors, its frequency, speed and lifetime, and their joint share: branch 3 at q = (0, 1/9, 0), ×2, 8 cm⁻¹, 1.6 km/s, 9.5 ps, 5.4%; branch 3 at q = (1/7, 0, 0), ×2, 11 cm⁻¹, 1.8 km/s, 5.0 ps, 5.3%; branch 2 at q = (0, 1/9, 0), ×2, 5 cm⁻¹, 1.1 km/s, 15 ps, 3.8%; branch 2 at q = (0, 0, 1/3), ×2, 6 cm⁻¹, 1.1 km/s, 6.9 ps, 3.5%; branch 2 at q = (0, 1/9, 1/3), ×4, 8 cm⁻¹, 0.98 km/s, 5.6 ps, 3.3%; branch 1 at q = (0, 0, 1/3), ×2, 6 cm⁻¹, 0.94 km/s, 8.3 ps, 2.9%; branch 3 at q = (1/7, 1/9, 0), ×4, 13 cm⁻¹, 1.4 km/s, 2.7 ps, 2.9%; branch 1 at q = (0, 1/9, 1/3), ×4, 8 cm⁻¹, 1.0 km/s, 4.5 ps, 2.8%. The modes nearest Γ also stand for the longer waves that the mesh misses, so their shares, and those of the lowest frequencies, depend on the mesh. The four-phonon rates are sampled at random, so the lifetime and share of a mode that is scattered mostly that way can be far off.", "It would be 14% higher without four-phonon scattering, the same with one isotope of each element, and the same by relaxation times. Tunnelling between modes gives 80% of it, or 0.10 W/(m K), which is left out of the shares of the heat above. Our own correction for the longest sound waves, which phono3py's mesh samples poorly, gives 4% of the conductivity. In grains of 100 nm, whose walls scatter every phonon, it is 0.13 W/(m K), or 100% as much. That includes 0.10 W/(m K) of tunnelling, which was calculated again with the walls' scattering added to the modes' widths. Of the heat in those grains, tunnelling aside, half is carried below 12 cm⁻¹ and nine tenths below 42, and the lowest three branches carry 62%. With tunnelling, the conductivity within such a grain is 0.13 W/(m K) along a, 0.12 along b and 0.13 along c. Tunnelling isn't calculated again for the mean values without four-phonon scattering and with one isotope of each element, but is held at 0.10 W/(m K).", "By the fitted force constants, the lowest optical mode at Γ is 15 cm⁻¹, with 70% of its kinetic energy on I (30% on I3 and 18% on I4) and 25% on Tl; and the lowest mode of the waves that double the cell, at q = (0, 0, 1/2), is 9 cm⁻¹, with 65% of its kinetic energy on I (19% on I4 and 16% on I1) and 26% on Tl. Under 40 cm⁻¹ the fit can be off by tens of cm⁻¹, and can hide a weak instability. A mode can be low because its atoms are heavy, so these shares needn't show which atom is held most loosely.", "At 600 K its phonons are strongly damped. Heat then also shifts their frequencies, which is left out, and can change the value by a third or more.", "A separate calculation of its harmonic spectrum, by frozen waves, found no imaginary mode at its own wavevectors.", "The remaining notes are on the crystal's structure and ground state.", "Learned potentials relaxed some other structures of this formula and put them higher, and DFT didn't calculate them, so one may still be lower.", "The ground state's band edges weren't searched for again with spin–orbit coupling, so its gap with that may be too wide."]}, "run_times": {"this_property": ["Drawing of randomly displaced supercells: 1 s on 4 vCPUs (AMD EPYC).", "r²SCAN+rVV10 single point, 74 runs: from 14 s (96 atoms, 2 k-points) to 81 s (120 atoms, 3 k-points) on 16 vCPUs, summing to 45 min.", "r²SCAN DFPT permittivity and Born charges with their ground state (24 atoms, 18 k-points, further k-points of its own for the field's response): 13 min on 4 vCPUs (Intel Xeon Platinum 8124M).", "phono3py and FourPhonon, phonon Boltzmann transport with three-phonon scattering and randomly sampled four-phonon processes, after a fit of force constants to given forces (24 atoms, 189 three-phonon q-points): 4.8 min on 16 vCPUs (Intel Xeon).", "Together these used 14 vCPU-hours."]}}